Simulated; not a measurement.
{"formula": "CsTbSiS4", "space_group": "P2_12_12_1", "property": "lattice thermal conductivity", "of": {"temperature_K": 600}, "method": {"name": "the phonons' Boltzmann equation with three-phonon, four-phonon and isotope scattering, and wave-like tunnelling between branches, on forces from r²SCAN+rVV10", "program": "Our DFT code, phono3py 4.13 and FourPhonon 1.3, with our own scripts for the force constants", "known_error": "In our test of r²SCAN near 300 K on 7 crystals with such strongly damped phonons, it was typically a factor of 1.4 from the measured value, and mostly too low."}, "notes": ["The conductivity is a mean over directions, for the perfect lattice as it is at 0 K, whether or not that survives to this temperature.", "The force constants were fitted to the forces in 70 randomly displaced supercells, with Born charges found by perturbation theory in our DFT code with r²SCAN.", "The strongest bonds set the cubic forces' share, which says little of a loosely held atom.", "The carriers' medians are weighted by the heat that each mode carries, and that of the free path needn't be the product of the other two. These medians follow whichever modes still carry the heat, so more scattering can raise them.", "The carriers' speed along a direction is only its part that way, and the figures that name no direction are of the mean.", "Branches are counted from the lowest at each wavevector.", "The phonons' mesh has 189 wavevectors, and a listed mode's share of the heat is that of all its equivalent wavevectors together. The modes nearest Γ also stand for the longer waves that the mesh misses, so their shares, and those of the lowest frequencies, depend on the mesh. The four-phonon rates are sampled at random, so the lifetime and share of a mode that is scattered mostly that way can be far off.", "Tunnelling between branches is in the conductivity, and is left out of the shares of the heat and of the medians.", "The 4f levels of Tb, which scatter phonons and hold heat in a real crystal, are left out.", "An element's sites are numbered in the order in which the structure lists them.", "Wavevectors q are in the reciprocal axes of the conventional cell.", "Our tests of these vibrations against measurement had no crystal with a partly filled 4f shell in the core.", "The remaining notes are on the crystal's structure and ground state.", "Tb is calculated as trivalent, with its 4f electrons held in the core, so their moment and levels are left out. Its PAW file is pslibrary's, regenerated with an added f projector that was set by agreement with VASP.", "The gap in r²SCAN+rVV10 is usually too narrow, but the 4f levels that are left out, above all Pr's and Tb's, can really lie inside a wide gap, and make the real one narrower still."], "caution": "Some of these results are doubtful; see the notes after them.", "structure": {"cell": {"a": 6.318, "b": 6.667, "c": 17.575}, "sites": [["Cs", "4a", -0.0016, 0.01, 0.0315], ["Tb", "4a", 0.2072, 0.5177, 0.7281], ["Si", "4a", 0.2102, 0.0196, 0.3337], ["S", "4a", 0.0547, 0.5153, 0.0945], ["S", "4a", 0.0666, 0.7477, 0.8544], ["S", "4a", 0.1043, 0.246, 0.8456], ["S", "4a", 0.111, 0.0722, 0.2202]], "relaxed_in": "r²SCAN+rVV10", "starting_structure": "a measured one from the Crystallography Open Database"}, "values": {"conductivity_W_per_m_K": 0.58, "conductivity_by_axis_W_per_m_K": {"a": 0.58, "b": 0.85, "c": 0.31}, "isotopically_pure_conductivity_W_per_m_K": 0.59, "conductivity_in_100_nm_grains_W_per_m_K": 0.53, "conductivity_by_axis_within_one_100_nm_grain_W_per_m_K": {"a": 0.54, "b": 0.78, "c": 0.28}, "frequency_below_which_heat_is_carried_in_100_nm_grains_cm-1": {"50%": 42, "90%": 162}, "percent_of_heat_by_the_lowest_three_branches_in_100_nm_grains": 31, "lattice_thermal_diffusivity_mm2_per_s": 0.39, "isochoric_heat_capacity_MJ_per_m3_K": 1.51, "heat_carriers": {"median_free_path_nm": 6.3, "median_speed_km_per_s": 1.6, "median_lifetime_ps": 4.1, "percent_of_heat_capacity_that_carries_half_the_heat": 1.2}, "heat_carriers_along_the_best_direction": {"median_speed_km_per_s": 1.3, "median_lifetime_ps": 3.7, "percent_of_heat_capacity_that_carries_half_the_heat": 1.1}, "heat_carriers_along_the_worst_direction": {"median_speed_km_per_s": 1.1, "median_lifetime_ps": 6.8, "percent_of_heat_capacity_that_carries_half_the_heat": 0.21}, "frequency_below_which_heat_is_carried_cm-1": {"50%": 36, "90%": 142}, "percent_of_heat_by_frequency_cm-1": {"0 to 50": 67, "50 to 100": 20, "100 to 150": 3, "150 to 200": 3, "200 to 250": 1, "250 to 300": 2, "over 300": 3}, "percent_of_heat_by_branch": {"1": 14, "2": 15, "3": 6, "4": 8, "5": 14, "6": 5, "7 to 84": 38}, "modes_that_carry_the_most_heat": [{"branch": 5, "at": "q = (0, 1/7, 1/3)", "equivalent_wavevectors": 4, "frequency_cm-1": 34, "speed_km_per_s": 2.9, "lifetime_ps": 7.6, "percent_of_heat": 3.0}, {"branch": 5, "at": "q = (1/9, 1/7, 1/3)", "equivalent_wavevectors": 8, "frequency_cm-1": 36, "speed_km_per_s": 2.5, "lifetime_ps": 5.4, "percent_of_heat": 2.7}, {"branch": 4, "at": "q = (0, 1/7, 0)", "equivalent_wavevectors": 2, "frequency_cm-1": 29, "speed_km_per_s": 3.3, "lifetime_ps": 8.5, "percent_of_heat": 2.6}, {"branch": 1, "at": "q = (0, 1/7, 0)", "equivalent_wavevectors": 2, "frequency_cm-1": 13, "speed_km_per_s": 2.0, "lifetime_ps": 21, "percent_of_heat": 2.4}, {"branch": 2, "at": "q = (1/9, 0, 0)", "equivalent_wavevectors": 2, "frequency_cm-1": 12, "speed_km_per_s": 2.0, "lifetime_ps": 27, "percent_of_heat": 2.3}, {"branch": 2, "at": "q = (0, 0, 1/3)", "equivalent_wavevectors": 2, "frequency_cm-1": 11, "speed_km_per_s": 1.6, "lifetime_ps": 30, "percent_of_heat": 2.0}, {"branch": 2, "at": "q = (1/9, 1/7, 1/3)", "equivalent_wavevectors": 8, "frequency_cm-1": 24, "speed_km_per_s": 2.0, "lifetime_ps": 6.6, "percent_of_heat": 2.0}, {"branch": 3, "at": "q = (1/9, 0, 0)", "equivalent_wavevectors": 2, "frequency_cm-1": 20, "speed_km_per_s": 2.8, "lifetime_ps": 11, "percent_of_heat": 1.9}], "heat_capacity_weighted_anharmonic_linewidth_percent_of_frequency": 4.6, "cubic_forces_at_classical_thermal_displacements_percent_of_harmonic": 24, "four_phonon_percent_of_heat_carrying_phonons_scattering": 17, "tunnelling_percent_of_conductivity": 25}, "ground_state": {"method": "r²SCAN+rVV10", "program": "our DFT code", "energy_above_hull_meV_per_atom": 0, "magnetic_order_without_4f_moments": "none"}, "notes_on_the_results": {"notes": ["The conductivity would be 19% higher without four-phonon scattering, and 2% lower in the relaxation-time approximation.", "Our own correction for the longest sound waves, which phono3py's mesh samples poorly, gives 10% of the conductivity.", "The grains' walls are taken to scatter every phonon. The conductivity in grains includes 0.14 W/(m K) of tunnelling, which was calculated again with the walls' scattering added to the modes' widths. The values by axis within one grain include tunnelling.", "Tunnelling isn't calculated again for the mean values without four-phonon scattering and with one isotope of each element, but is held at 0.14 W/(m K).", "By the fitted force constants, the lowest optical mode at Γ is 20 cm⁻¹, moving the atoms mostly along a, with 52% of its kinetic energy on Tb and 39% on S (10% on S4); and the lowest mode of the waves that double the cell, at q = (0, 0, 1/2), is 13 cm⁻¹, moving the atoms mostly along a, with 39% of its kinetic energy on Tb, 31% on S and 24% on Cs. Under 40 cm⁻¹ the fit can be off by tens of cm⁻¹, and can hide a weak instability. A mode can be low because its atoms are heavy, so these shares needn't show which atom is held most loosely.", "At 600 K its phonons are strongly damped. Heat then also shifts their frequencies, which is left out, and can change the value by a third or more.", "A separate calculation of its harmonic spectrum, by frozen waves, found no imaginary mode at its own wavevectors."]}, "run_times": {"this_property": ["Drawing of randomly displaced supercells: 3 s on 4 vCPUs (AMD EPYC).", "Our DFT code, r²SCAN+rVV10 single point, 74 runs: from 9 s (84 atoms, 3 k-points) to 77 s (140 atoms, 8 k-points) on 16 vCPUs (AMD EPYC), summing to 34 min.", "Our DFT code, r²SCAN DFPT permittivity and Born charges with their ground state (28 atoms, 12 k-points, 72-point k-mesh for the field's response in a reduced basis): 6.3 min on 16 vCPUs (AMD EPYC).", "phono3py and FourPhonon, phonon Boltzmann transport with three-phonon scattering and randomly sampled four-phonon processes, after a fit of force constants to given forces (28 atoms, 189 three-phonon q-points): 12 min on 16 vCPUs (AMD EPYC).", "Together these used 14 vCPU-hours."]}}